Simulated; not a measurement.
{"formula": "Sc4PdAg2Al", "space_group": "R-3m", "property": "plasma frequency and Fermi velocity", "method": {"name": "r²SCAN", "program": "The DFT code and BoltzTraP2 26.3.1", "known_error": "In our tests on 28 metals, its plasma frequencies missed the measured ones by 13% in the median and were mostly too high, most of all in the magnets Fe and FeSn, at 1.7 and 2.6 times the measured."}, "notes": ["BoltzTraP2 interpolated the bands from 396 irreducible k-points. The sums over the Fermi surface are at 300 K, without spin–orbit coupling. The plasma frequency is Drude's, unscreened. All electrons are taken to have one mean free path λ, which isn't calculated. Correlations that make electrons heavier are left out."], "values": {"plasma_frequency_eV": 4.05, "rms_fermi_velocity_1e5_m_per_s": 4.06, "resistivity_times_mean_free_path_1e-16_ohm_m2": 12.9, "lowest_plasma_frequency_eV": 3.5, "highest_plasma_frequency_eV": 4.3, "resistivity_times_mean_free_path_along_best_axis_1e-16_ohm_m2": 11.6, "resistivity_times_mean_free_path_along_worst_axis_1e-16_ohm_m2": 16.4}, "structure": {"cell": {"a": 4.785, "c": 23.38}, "sites": [["Sc", "6c", 0, 0, 0.1199], ["Sc", "6c", 0, 0, 0.3715], ["Pd", "3a", 0, 0, 0], ["Ag", "6c", 0, 0, 0.2427], ["Al", "3b", 0, 0, 0.5]], "relaxed_in": "r²SCAN", "starting_structure": "a calculated one from the Alexandria database"}, "ground_state": {"method": "r²SCAN", "program": "dft", "energy_above_hull_meV_per_atom": 7, "magnetic_order": "none"}, "notes_on_the_results": {"notes": ["The plasma frequency is 4.30 eV in the ab plane and 3.50 along c, with a root mean square of 4.05. On their own k-mesh, these sums have 0.73 states per eV and atom at the Fermi level.", "The resistivity times λ is 11.6 × 10⁻¹⁶ Ω m² in the ab plane and 16.4 along c, with a harmonic mean of 12.9."]}, "run_times": {"this_property": ["r²SCAN single point with band energies, 2 runs (8 atoms, 256 k-points): 14 s (bands at 58 k-points) and 24 s (bands at 144 k-points) on 4 vCPUs (AMD EPYC).", "r²SCAN single point with band energies, 3 runs (8 atoms, 256 k-points): from 11 s (bands at 396 k-points) to 13 s (bands at 320 k-points) on 16 vCPUs (AMD EPYC), summing to 35 s.", "BoltzTraP2, band interpolation and Boltzmann transport, 3 runs (8 atoms, 5 bands): from 4 s (144 irreducible k-points) to 5 s (58 irreducible k-points) on 4 vCPUs (AMD EPYC), summing to 13 s.", "Together these used 13 vCPU-minutes."]}}